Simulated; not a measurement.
{"material": "amorphous Ga₂O₃ on 4H-SiC", "family": "amorphous insulators on GaN and silicon carbide", "design": {"channel": "4H-SiC", "host": "Ga", "guest": null, "share": 0.1, "nitrogen": 0}, "what": "one cell of amorphous Ga₂O₃", "formula": "Ga50O75", "method": "Quenched from the melt with the learned potential PET-MAD, which also gave the vibrations, and relaxed with its cell in r²SCAN (our DFT code). The gap with vibrations is from one snapshot, so its difference from the gap at rest is noisy. A gap is at Γ. It passes over one filled level for every 20 anions, and up to as many empty ones that are spread over fewer than ten atoms. The optical permittivity is from r²SCAN in VASP.", "check_against_measurements": {"summary": "Barriers for holes were compared with 18 photoemission values from three groups, mostly of simple oxides on GaN. A change of insulator within one group's values was 0.63 eV off, against 1.03 eV for predicting no change, but among the metal oxides alone it was hardly better than predicting no change. Barriers for electrons failed the same check (1.6 eV off, no better than no change), and oxynitrides, the interface's own dipole and the other properties are unchecked.", "properties": {"barrier for holes": {"bar": "missed, with an error in a change of 0.63 eV, where 0.5 was allowed and predicting no change gives 1.03", "least_change_taken_as_resolved": "0.65 eV"}}, "failed": {"barrier for electrons": "an error in a change of 1.63 eV, against a bar of 0.50 and 1.60 for predicting no change"}}, "known_limit": "Against 12 measured cases on GaN and SiC, ten of this method's conduction edges were within about 0.8 eV, as often high as low. MgO's was about 3 eV too low, and that of an oxide of Al and Ti 1.5 eV too high. So a change in the barrier for electrons between insulators was no better than predicting none.", "caveats": ["By our own rule, a cell is partly crystallised if its cations' strongest Bragg peak is over half a perfect crystal's. Glassy ones have 0.15 to 0.4 of it, and some lie between.", "The hybrid's gaps of these glasses can miss those of real films by about 2 eV either way. Silica's is 9.9 eV against a measured 8.9 (Afanas'ev and Stesmans, 2000), and MgO's barriers on GaN are 2.3 eV for holes and 0.1 for electrons, against a measured 1.2 and 2.8 (Supardan and colleagues, 2019)."], "quench_ps": 15.0, "partly_crystallised": false, "density_g_cm3": 5.02, "optical_permittivity_zz": 3.439, "gap_ev": {"r2scan": 2.527, "hse06": 3.701, "dielectric_dependent_pbe0": 4.849, "dielectric_dependent_pbe0_with_vibrations": 4.636}, "cations": {"Ga": {"anions_around": 4.52, "median_bond_angstrom": 1.887}}, "largest_force_left_ev_angstrom": 0.04, "structure_from_learned_potential": {"lattice_angstrom": [[11.577, 0.0, 0.0], [0.0, 11.577, 0.0], [0.0, 0.0, 11.577]], "sites_fractional": [["Ga", 0.9589, 0.6402, 0.2844], ["O", 0.6695, 0.993, 0.1856], ["O", 0.4834, 0.4062, 0.6975], ["O", 0.2355, 0.0623, 0.1822], ["Ga", 0.0401, 0.7931, 0.7851], ["Ga", 0.9735, 0.8391, 0.0658], ["O", 0.2662, 0.031, 0.6742], ["Ga", 0.1511, 0.0748, 0.5671], ["Ga", 0.7773, 0.4732, 0.3185], ["Ga", 0.7721, 0.733, 0.7043], ["Ga", 0.8984, 0.9999, 0.8105], ["O", 0.115, 0.7594, 0.6527], ["O", 0.1793, 0.4512, 0.1083], ["O", 0.0628, 0.9491, 0.5311], ["O", 0.908, 0.1793, 0.8392], ["Ga", 0.8927, 0.2309, 0.18], ["Ga", 0.2315, 0.651, 0.6499], ["O", 0.4956, 0.5923, 0.5214], ["Ga", 0.4216, 0.9114, 0.9333], ["Ga", 0.9043, 0.9269, 0.5594], ["O", 0.573, 0.696, 0.1097], ["Ga", 0.4999, 0.1641, 0.889], ["O", 0.4893, 0.1753, 0.2568], ["O", 0.4605, 0.6327, 0.2838], ["O", 0.1595, 0.6822, 0.871], ["O", 0.6896, 0.5274, 0.1985], ["O", 0.9737, 0.3005, 0.0499], ["Ga", 0.5283, 0.7456, 0.5725], ["O", 0.4799, 0.0071, 0.8106], ["O", 0.3597, 0.224, 0.8246], ["Ga", 0.7497, 0.2643, 0.4237], ["O", 0.6744, 0.4875, 0.6744], ["O", 0.1493, 0.1396, 0.93], ["Ga", 0.3705, 0.9229, 0.3761], ["O", 0.8871, 0.2226, 0.4939], ["O", 0.8082, 0.321, 0.2854], ["O", 0.3774, 0.6765, 0.7038], ["O", 0.0357, 0.2539, 0.2622], ["O", 0.2729, 0.9641, 0.9381], ["Ga", 0.3585, 0.3515, 0.9334], ["Ga", 0.2687, 0.102, 0.0359], ["O", 0.3187, 0.2579, 0.0568], ["O", 0.7797, 0.9273, 0.447], ["Ga", 0.519, 0.0441, 0.1676], ["Ga", 0.3983, 0.6216, 0.8464], ["Ga", 0.6394, 0.9535, 0.8461], ["Ga", 0.7401, 0.682, 0.1601], ["Ga", 0.7405, 0.0281, 0.3337], ["Ga", 0.1412, 0.5151, 0.859], ["Ga", 0.7651, 0.2303, 0.9088], ["O", 0.9547, 0.7704, 0.9221], ["O", 0.5184, 0.8863, 0.6324], ["O", 0.2773, 0.2839, 0.3045], ["O", 0.0889, 0.705, 0.3337], ["O", 0.6944, 0.7243, 0.5654], ["O", 0.8578, 0.0908, 0.2516], ["Ga", 0.8189, 0.4548, 0.7248], ["O", 0.9371, 0.5019, 0.2132], ["O", 0.4221, 0.4407, 0.1548], ["Ga", 0.0263, 0.4431, 0.0995], ["Ga", 0.1154, 0.3635, 0.6544], ["O", 0.8563, 0.607, 0.7671], ["O", 0.4556, 0.3369, 0.4623], ["O", 0.5211, 0.3327, 0.9295], ["O", 0.4918, 0.1617, 0.6169], ["Ga", 0.4316, 0.0136, 0.6407], ["Ga", 0.2749, 0.3664, 0.4447], ["O", 0.9453, 0.9883, 0.0684], ["Ga", 0.6158, 0.7195, 0.9462], ["Ga", 0.9195, 0.202, 0.6576], ["O", 0.3755, 0.7519, 0.9449], ["O", 0.1027, 0.3859, 0.4849], ["O", 0.289, 0.5064, 0.3633], ["O", 0.6888, 0.7649, 0.2941], ["Ga", 0.4929, 0.1786, 0.4425], ["O", 0.8598, 0.0537, 0.6604], ["Ga", 0.797, 0.0319, 0.0861], ["O", 0.7481, 0.3812, 0.8569], ["Ga", 0.3748, 0.6322, 0.4216], ["Ga", 0.5931, 0.4353, 0.8175], ["O", 0.1303, 0.8249, 0.0946], ["Ga", 0.1875, 0.7845, 0.2385], ["Ga", 0.7812, 0.7573, 0.4319], ["O", 0.1377, 0.1492, 0.4298], ["O", 0.7749, 0.1901, 0.0615], ["Ga", 0.1907, 0.0344, 0.8171], ["O", 0.888, 0.8444, 0.7106], ["Ga", 0.2282, 0.7324, 0.0054], ["Ga", 0.5624, 0.4484, 0.5535], ["O", 0.2214, 0.8798, 0.3571], ["Ga", 0.5353, 0.5483, 0.1727], ["O", 0.5469, 0.5803, 0.8871], ["Ga", 0.8898, 0.6256, 0.9243], ["O", 0.4585, 0.7938, 0.4236], ["O", 0.3058, 0.4979, 0.8995], ["O", 0.7834, 0.9724, 0.9164], ["O", 0.1523, 0.5209, 0.6958], ["Ga", 0.2788, 0.5177, 0.2041], ["O", 0.8944, 0.741, 0.1712], ["O", 0.268, 0.3179, 0.5996], ["Ga", 0.5318, 0.7758, 0.2656], ["O", 0.4498, 0.9122, 0.2324], ["O", 0.6526, 0.1409, 0.418], ["O", 0.6621, 0.7895, 0.8027], ["O", 0.2483, 0.6948, 0.498], ["Ga", 0.0379, 0.2491, 0.9126], ["O", 0.054, 0.9539, 0.8096], ["O", 0.5711, 0.8779, 0.9768], ["O", 0.6883, 0.4091, 0.4497], ["Ga", 0.1708, 0.1649, 0.2745], ["O", 0.7564, 0.6555, 1.0], ["O", 0.0794, 0.1869, 0.6593], ["Ga", 0.3935, 0.2854, 0.1957], ["O", 0.4511, 0.0742, 0.0258], ["O", 0.6501, 0.1371, 0.8475], ["O", 0.1201, 0.3552, 0.83], ["O", 0.9337, 0.3636, 0.6746], ["Ga", 0.1028, 0.7911, 0.4846], ["O", 0.9334, 0.7789, 0.4885], ["Ga", 0.0223, 0.2679, 0.4214], ["Ga", 0.3981, 0.2761, 0.6748], ["O", 0.2708, 0.6722, 0.1547], ["O", 0.3942, 0.0489, 0.4631], ["O", 0.0032, 0.5223, 0.9569], ["O", 0.8368, 0.6066, 0.3817]]}, "structure_after_r2scan": {"lattice_angstrom": [[11.666, 0.065, 0.085], [0.065, 11.604, 0.072], [0.085, 0.072, 11.453]], "sites_fractional": [["Ga", 0.9589, 0.6404, 0.2874], ["O", 0.6688, 0.9961, 0.1866], ["O", 0.4877, 0.4034, 0.6962], ["O", 0.2401, 0.0616, 0.1837], ["Ga", 0.0389, 0.7938, 0.7844], ["Ga", 0.9736, 0.8371, 0.0659], ["O", 0.2645, 0.0275, 0.6749], ["Ga", 0.1482, 0.071, 0.5699], ["Ga", 0.7813, 0.4723, 0.3184], ["Ga", 0.7714, 0.7349, 0.7035], ["Ga", 0.8984, 0.9992, 0.8122], ["O", 0.1141, 0.7604, 0.651], ["O", 0.1782, 0.4616, 0.1074], ["O", 0.0586, 0.9497, 0.5291], ["O", 0.9091, 0.1788, 0.8412], ["Ga", 0.8949, 0.2282, 0.1808], ["Ga", 0.2297, 0.6509, 0.6493], ["O", 0.4971, 0.5901, 0.5195], ["Ga", 0.4228, 0.9109, 0.9297], ["Ga", 0.9014, 0.9274, 0.5587], ["O", 0.5722, 0.6939, 0.1089], ["Ga", 0.5013, 0.1652, 0.8865], ["O", 0.4887, 0.1754, 0.2558], ["O", 0.4608, 0.6302, 0.2832], ["O", 0.1609, 0.6825, 0.8711], ["O", 0.6906, 0.5272, 0.2001], ["O", 0.976, 0.3012, 0.0517], ["Ga", 0.5249, 0.7423, 0.5718], ["O", 0.4843, 0.0083, 0.8089], ["O", 0.3618, 0.2249, 0.8238], ["Ga", 0.7517, 0.2624, 0.4246], ["O", 0.6762, 0.4881, 0.6733], ["O", 0.1492, 0.1385, 0.9324], ["Ga", 0.369, 0.922, 0.3747], ["O", 0.8886, 0.2243, 0.4958], ["O", 0.8096, 0.3197, 0.2845], ["O", 0.3756, 0.6741, 0.6995], ["O", 0.0368, 0.2499, 0.2627], ["O", 0.2757, 0.965, 0.9392], ["Ga", 0.3594, 0.3517, 0.9315], ["Ga", 0.272, 0.1038, 0.0353], ["O", 0.315, 0.261, 0.0575], ["O", 0.7766, 0.9274, 0.449], ["Ga", 0.5183, 0.044, 0.1664], ["Ga", 0.3991, 0.6213, 0.8442], ["Ga", 0.6412, 0.9557, 0.8498], ["Ga", 0.7396, 0.6815, 0.1604], ["Ga", 0.7379, 0.029, 0.3345], ["Ga", 0.1421, 0.5155, 0.8613], ["Ga", 0.7652, 0.2304, 0.9093], ["O", 0.9548, 0.7685, 0.9224], ["O", 0.5085, 0.8809, 0.6322], ["O", 0.2764, 0.2847, 0.3038], ["O", 0.0867, 0.7077, 0.3327], ["O", 0.6913, 0.7254, 0.5663], ["O", 0.8583, 0.0883, 0.2536], ["Ga", 0.8194, 0.4561, 0.7253], ["O", 0.9401, 0.5003, 0.2197], ["O", 0.4231, 0.4414, 0.1529], ["Ga", 0.0273, 0.4424, 0.1018], ["Ga", 0.1148, 0.3658, 0.6563], ["O", 0.8549, 0.6077, 0.7662], ["O", 0.4548, 0.3356, 0.4618], ["O", 0.5206, 0.3326, 0.9295], ["O", 0.4893, 0.1596, 0.6151], ["Ga", 0.4296, 0.0126, 0.6387], ["Ga", 0.2741, 0.3661, 0.4446], ["O", 0.9455, 0.9862, 0.0674], ["Ga", 0.6144, 0.7196, 0.9457], ["Ga", 0.9213, 0.2027, 0.6604], ["O", 0.376, 0.7527, 0.9397], ["O", 0.1025, 0.3856, 0.4852], ["O", 0.2891, 0.506, 0.3636], ["O", 0.6862, 0.7659, 0.2932], ["Ga", 0.4926, 0.1785, 0.4395], ["O", 0.8611, 0.055, 0.6616], ["Ga", 0.7985, 0.0317, 0.0877], ["O", 0.7476, 0.3811, 0.8582], ["Ga", 0.375, 0.6294, 0.4221], ["Ga", 0.5939, 0.4354, 0.8173], ["O", 0.1292, 0.8241, 0.0928], ["Ga", 0.1876, 0.7866, 0.2379], ["Ga", 0.7792, 0.7584, 0.4315], ["O", 0.141, 0.1501, 0.433], ["O", 0.7785, 0.1898, 0.0627], ["Ga", 0.1886, 0.0326, 0.8196], ["O", 0.887, 0.8447, 0.7115], ["Ga", 0.2298, 0.7335, 0.0038], ["Ga", 0.5655, 0.448, 0.5528], ["O", 0.2208, 0.8803, 0.357], ["Ga", 0.5373, 0.5455, 0.1731], ["O", 0.5475, 0.5816, 0.884], ["Ga", 0.8894, 0.6257, 0.9237], ["O", 0.4557, 0.7918, 0.4217], ["O", 0.3069, 0.4977, 0.8958], ["O", 0.7833, 0.9718, 0.9195], ["O", 0.1479, 0.5233, 0.6962], ["Ga", 0.2805, 0.5204, 0.2033], ["O", 0.8935, 0.7381, 0.1708], ["O", 0.268, 0.3244, 0.6028], ["Ga", 0.5299, 0.7739, 0.2638], ["O", 0.4497, 0.9119, 0.2295], ["O", 0.6527, 0.1425, 0.4187], ["O", 0.6627, 0.7938, 0.8035], ["O", 0.2467, 0.6923, 0.4951], ["Ga", 0.0382, 0.2483, 0.9126], ["O", 0.0533, 0.9532, 0.8107], ["O", 0.5691, 0.8786, 0.98], ["O", 0.6892, 0.4068, 0.4495], ["Ga", 0.1738, 0.1642, 0.2758], ["O", 0.7557, 0.6568, 0.9989], ["O", 0.0797, 0.1856, 0.6624], ["Ga", 0.3934, 0.2865, 0.1944], ["O", 0.4505, 0.0782, 0.025], ["O", 0.6523, 0.1381, 0.8491], ["O", 0.1212, 0.3556, 0.8317], ["O", 0.9352, 0.3641, 0.6772], ["Ga", 0.1001, 0.7914, 0.4831], ["O", 0.9307, 0.779, 0.4881], ["Ga", 0.0243, 0.2683, 0.4228], ["Ga", 0.3991, 0.2778, 0.6713], ["O", 0.2746, 0.6756, 0.1546], ["O", 0.3965, 0.0471, 0.4606], ["O", 0.0019, 0.5219, 0.9574], ["O", 0.8341, 0.6073, 0.3828]]}, "run_times": ["r²SCAN and HSE06 on the channel's crystal in our DFT code (8 atoms): 8 s on 16 vCPUs (Intel Xeon).", "melt, quench and vibrations of the glass with PET-MAD, 6 runs (125 atoms): 2,142 to 2,286 s each on 4 vCPUs (AMD EPYC).", "r²SCAN relaxation of the glass in our DFT code, 6 runs (125 atoms): 135 to 645 s each on 16 vCPUs (AMD EPYC, Intel Xeon).", "levels of the glass in our DFT code, once with HSE06 and twice with dielectric-dependent PBE0, 6 runs (125 atoms): 434 to 827 s each on 16 vCPUs (AMD EPYC).", "melt and quench of the insulator on the channel with PET-MAD, 10 runs (295 atoms): 834 to 2,271 s each on 16 vCPUs (AMD EPYC, Intel Xeon).", "r²SCAN relaxation of the stack in our DFT code, 10 runs (391 atoms): 189 to 667 s each on 16 vCPUs (AMD EPYC, Intel Xeon)."]}